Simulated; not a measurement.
{"formula": "Mg2AsN3", "space_group": "Cmc2_1", "property": "vacancy", "of": {"defect": "As vacancy", "ends_as": "N on As's site beside a vacancy of N", "charge": 0}, "method": {"name": "r²SCAN supercell, relaxed in a fixed cell", "program": "dft", "known_error": "In 25 pure metals the vacancy's energy was 0.3 eV from the measured one on average and up to 1.1 eV off, and five vacancies other than O's in compounds with a gap were 0.2 to 1.1 eV too low; no alloy or metallic compound was checked, and of magnetic compounds only two oxides, whose O vacancies were 0.3 and 0.9 eV too high."}, "notes": ["It is in a supercell of 96 atoms that repeats every 11.5 Å.", "In the compound the chemical potential of As is at most its element's, and wherever it is lower, the vacancy costs less by as much.", "Only the neutral defect was calculated, though in a crystal with a gap a charged one may cost less.", "The remaining notes are on the crystal's structure and ground state.", "The gap in r²SCAN is typically 20 to 30% too narrow, by our tests."], "values": {"formation_energy_with_its_atom_put_in_its_element_eV": 5.57, "the_same_with_no_atom_moved_eV": 10.6, "element_as": "black As (space group Cmce, not its usual form)", "change_of_net_moment_muB": 1.0}, "structure": {"cell": {"a": 9.93, "b": 5.745, "c": 5.036}, "sites": [["Mg", "8b", 0.1661, 0.163, 0], ["As", "4a", 0, 0.3334, 0.5005], ["N", "4a", 0, 0.3675, 0.8674], ["N", "8b", 0.1494, 0.1884, 0.4138]], "relaxed_in": "r²SCAN", "starting_structure": "a calculated one, made by putting other elements into a structure from the Materials Project or the Crystallography Open Database and relaxing it with the learned potential PET-OMat"}, "ground_state": {"method": "r²SCAN", "program": "dft", "energy_above_hull_meV_per_atom": 0, "magnetic_order": "none"}, "notes_on_the_results": {"notes": ["Relaxing moves the nearest atoms: 4 N by 0.26 to 1.46 Å inwards. That counts only the distance from the site, and the whole move is up to 2.26 Å. One N atom moves into the empty site and leaves its own, so the defect is an antisite beside a vacancy of N. The distances that shorten by 0.4 Å or more, to under 3.6 Å, are 3 N–N from 2.92 to 1.41 Å, 2 Mg–N from 4.82 to 2.86 Å, 1 As–N from 4.69 to 2.82 Å, 2 Mg–N from 3.93 to 3.22 Å, 2 Mg–N from 3.66 to 3.24 Å, 2 Mg–N from 3.80 to 3.24 Å and 4 more, which may include new bonds.", "The crystal's gap in r²SCAN is 3.26 eV, and the vacancy leaves 3.0 electrons in it, about 0.4 eV above the valence band, and 1.0 electrons in it, about 1.7 eV above the valence band. Its empty levels lie down to about 0.2 eV under the conduction band, and further filled levels lie up to about 0.2 eV above the valence band.", "A learned potential (PET-OMat) gave DFT its first guess. It also pushed the atoms around this vacancy to look for other minima, and the lowest that it reached in that way led DFT to the form that counts. Such a search can miss a still lower one. Nine further starting structures for DFT had a new bond or two between the vacancy's anions, or one anion moved into the empty site. Those gave no clearly lower form. Also relaxed: the same site from a starting structure with bonded anions, 0.05 eV higher (its largest move is N's 2.15 Å, its shortest new contact is N–N at 1.26 Å and its highest filled level lies about 0.8 eV above the valence band); the same site from a starting structure with an anion in the empty site, 0.20 eV higher (its largest move is N's 2.24 Å, its shortest new contact is N–N at 1.40 Å and its highest filled level lies about 1.5 eV above the valence band); the same site from a starting structure with bonded anions, 0.63 eV higher (its largest move is N's 1.02 Å, its shortest new contact is N–N at 1.18 Å and its highest filled level lies about 1.1 eV above the valence band); the same site from a starting structure with bonded anions, 0.76 eV higher; the same site from a starting structure with an anion in the empty site, 0.89 eV higher; the same site from a starting structure with bonded anions, 1.21 eV higher; the same site from a starting structure with bonded anions, 3.43 eV higher; the same site from the undistorted crystal, 4.45 eV higher."]}, "run_times": {"this_property": ["The learned potential PET-OMat, relaxations of a supercell with a vacancy (95 atoms, 1 defect position): 75 s on 16 vCPUs (Intel Xeon).", "r²SCAN relaxation in a fixed cell, 24 runs (4 k-points): from 23 s (96 atoms, 5 steps) to 76 s (95 atoms, spin-polarised, 10 steps) on 16 vCPUs (AMD EPYC), summing to 20 min.", "r²SCAN single point, 24 runs (95 atoms, spin-polarised): from 27 s (4 k-points) to 94 s (16 k-points) on 16 vCPUs (AMD EPYC), summing to 14 min.", "r²SCAN single point, 2 runs (12 atoms): 6 s (32 k-points) and 10 s (128 k-points) on 4 vCPUs (AMD EPYC).", "Together these used 9.5 vCPU-hours.", "Its runs, timed or not, include those on the perfect crystal, but not any shared ones behind its element's energy."]}}